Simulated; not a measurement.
{"formula": "CoCuSn4", "space_group": "C2/c", "property": "altermagnetism and spin splitting", "method": {"name": "r²SCAN", "program": "dft", "known_error": "Its classing of a given order agreed with a second analysis for all 137 antiferromagnets in our tests, so it is as sure as the calculated order and structure."}, "notes": ["The values leave out spin–orbit coupling.", "The remaining notes are on the crystal's structure and ground state.", "r²SCAN puts the magnetic metals Cr, Fe and Co too low in energy beside many of their compounds, so one that has been made can seem unstable, most of all where that element is among its competing phases. r²SCAN puts grey tin, the reference for Sn, about 0.1 eV per atom too far below white tin, the metal (against the real difference in Mehl et al., arXiv:2010.07168). So a metal's formation energy can be about 0.1 eV too high for each Sn atom, as our fit to measured intermetallics also finds, with a wide scatter. That changes its energy above the hull only where elemental Sn is a competing phase.", "r²SCAN can give a metal moments that are too large, or that the real one lacks, and can choose the wrong order."], "caution": "The crystal's structure or ground state is in some doubt; see the notes after the results.", "values": {"is_altermagnet": false, "largest_spin_moment_within_a_sphere_μB": 0.62}, "structure": {"cell": {"a": 8.533, "b": 14.033, "c": 5.481, "beta": 128.63}, "sites": [["Co", "4e", 0, 0.0204, 0.25], ["Cu", "4e", 0, 0.6916, 0.25], ["Sn", "8f", 0.1426, 0.1589, 0.1224], ["Sn", "8f", 0.1923, 0.4372, 0.1887]], "relaxed_in": "r²SCAN", "starting_structure": "a calculated one from the Alexandria database"}, "ground_state": {"method": "r²SCAN", "program": "dft", "energy_above_hull_meV_per_atom": 137, "magnetic_order": "antiferromagnetic", "kind_of_order_is_decided_in_this_method": false}, "notes_on_the_results": {"notes": ["In the calculated order, spins are parallel out to 7.17 Å, and opposed in all of the Co–Co pairs at 7.26 Å and in none at 7.29 Å. The real crystal's pattern can be another.", "It isn't an altermagnet, since a translation takes one spin's atoms to the other's, which makes the two spins' bands the same at every k-point. None of the orders that were searched is one.", "The remaining notes are on the crystal's structure and ground state.", "Another structure of this formula, one from Alexandria in space group P4/mmm, lies 68 meV per atom below the crystal.", "The magnetic order is undecided, since the lowest states are too close to rank with confidence."]}}